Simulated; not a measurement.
{"formula": "CaBiMgO4", "space_group": "Imma", "property": "optical response and colour of a metal", "method": {"name": "r²SCAN", "program": "dft", "known_error": "In our tests on 21 metals, its reflectance near 633 nm missed the measured one by 4 percentage points in the median, but by 19 to 28 in copper, TiN and AuAl₂, and in an earlier test by 38 in VN."}, "notes": ["The spectrum is that of independent particles, without local fields or spin–orbit coupling. The free electrons' damping isn't calculated, but taken as 0.1 eV. The transitions between bands are smeared by 0.1 eV, and their lifetimes, which would smooth peaks and dips, are left out.", "A reflectance is a flat surface's at normal incidence, and the colour is that of its mirror reflection in daylight. They and ε are means over polarisations. The film is free-standing and has that mean ε, and the sunlight is AM1.5G. The sphere is far smaller than the wavelength, and a value for a range is a mean over photon energy."], "caution": "Some of these results are doubtful; see the notes after them.", "values": {"unscreened_plasma_energy_of_free_electrons_eV": null, "polarisation_of_plasmon_and_onset": "none, as they are those of the mean ε", "lowest_plasmon_eV": null, "interband_onset_eV": null, "reflectance_percent": {"450 nm": 14, "550 nm": 12, "633 nm": 10, "650 nm": 9}, "permittivity_at_633_nm": {"ε1": 3.7, "ε2": 0.02}, "interband_ε2": {"0.5 eV": 10, "0.75 eV": 4.4, "1 eV": 0.76, "1.25 eV": 0.0, "1.5 eV": 0.0, "2 eV": 0.0, "3 eV": 0.74, "5 eV": 1.3}, "colour_CIELAB": {"L*": 41, "a*": -2, "b*": -6, "C*": 7}, "sunlight_absorbed_by_an_opaque_piece_percent": 81, "daylight_through_a_10_nm_film_percent": 95, "width_of_hyperbolic_range_eV": 0.58, "absorption_of_a_small_sphere_in_water_um2_per_um3": {"400 to 700 nm": 1.1, "700 to 1350 nm": 7.2}, "mean_interband_ε2_from_800_to_2500_nm": 2.4}, "structure": {"cell": {"a": 6.532, "b": 6.873, "c": 8.967}, "sites": [["Ca", "4e", 0, 0.25, 0.6326], ["Bi", "4a", 0, 0, 0], ["Mg", "4c", 0.25, 0.25, 0.25], ["O", "8h", 0, 0.0385, 0.244], ["O", "8i", 0.2226, 0.25, 0.0118]], "relaxed_in": "r²SCAN", "starting_structure": "a calculated one from the Alexandria database"}, "ground_state": {"method": "r²SCAN", "program": "dft", "energy_above_hull_meV_per_atom": 141, "magnetic_order": "none"}, "notes_on_the_results": {"notes": ["In this method it is a semimetal, whose few free carriers depend on how the Fermi level is smeared. Their plasma energy comes out about 1.3 eV (0.9 along a, 1.6 along b and 1.3 along c), which is too rough to count as a value, and the plasmon gets none either.", "Up to 8 eV, the mean ε₂ of the transitions between bands has local peaks of 2.4 at 3.4 eV, 2.1 at 4.4 eV and 5.4 at 6.1 eV. It is already over 1 at 0.3 eV, the lowest energy that is looked at, so no onset is given. But it falls under 1 higher up. Counting only energies below 5 eV, it stays there longest from 0.98 eV, and that stretch ends at 3.04 eV.", "At 633 nm, depending on the polarisation, it reflects 11% along a, 5% along b and 13% along c, a contrast of 9 points by the unrounded values.", "Between 0.5 and 5 eV, a small sphere of it in water absorbs with its most prominent peak at 1.14 eV, where its cross-section for each volume is 91 μm² per μm³ and ε is −3.5 + 0.43i for the polarisation that absorbs most. The sphere's plasmon needs ε₁ near −3.5 and a small ε₂.", "From 0.82 eV to 1.40 eV the crystal is hyperbolic: ε₁ is negative for one polarisation and positive for another, and in both larger in size than ε₂. The loss matters least at 1.21 eV, where ε is 2.9 + 0.05i along a, −2.2 + 0.19i along b and 2.8 + 0.10i along c. Its lower end is set by the positive ε₁, and just beyond it ε is 0.93 + 0.95i along a. Its upper end is set by the negative ε₁, and just beyond it ε is −0.02 + 0.09i along b.", "The remaining notes are on the crystal's structure and ground state.", "By the formula's charges, its Bi has a partly filled s shell, so in the real crystal those ions may split into two valences and open a gap. In our tests BaBiO₃, SrBiO₃ and BiO₂ were metals with one Bi site, but had gaps in lower forms with two."]}, "run_times": {"this_property": ["r²SCAN single point with independent-particle optics (14 atoms, 300 k-points, 150-point k-mesh for the optics, 132 bands, k·p interpolation between the k-points): 2.0 min on 4 vCPUs (Intel Xeon)."]}}